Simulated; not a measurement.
{"formula": "La2BiO5", "space_group": "C2", "property": "infrared spectrum", "method": {"name": "r²SCAN, from the harmonic vibrations at Γ and the Born charges", "program": "dft", "known_error": "In our tests of r²SCAN on 200 measured infrared and Raman lines of 41 crystals, half of the frequencies were within 1.6% and nine in ten within 7%, soft ones worst, but no intensity was compared with a measurement."}, "notes": ["By symmetry, the optical modes are 20A + 25B, seen in both Raman and infrared spectra.", "Only a few kinds of bond are examined in naming a mode's motion, so it may also stretch others.", "The lines are at their harmonic, transverse frequencies. Stability away from Γ wasn't calculated. Intensities are areas, averaged over directions and for a mole of the formula as it's written. A relative one has the largest as 100. Brackets give the direction of the field that is absorbed. Only the main shares of the kinetic energy are given.", "r²SCAN can greatly overstate the polar distortion of a salt of Pb or Bi, and the frequencies and the static permittivity may then be well off.", "The values leave out spin–orbit coupling.", "The remaining notes are on the crystal's structure and ground state.", "The gap in r²SCAN is typically 20 to 30% too narrow, by our tests."], "values": {"infrared_active_lines": 45, "strongest_line_cm-1": 344, "its_intensity_km_per_mol": 1149, "total_intensity_km_per_mol": 7224, "highest_polar_longitudinal_frequency_cm-1": 591, "lines": [{"frequency_cm-1": 56, "symmetry": "B (⊥ b)", "relative_intensity": 0, "raman_active": true, "kinetic_energy": "Bi 52%, La 35%"}, {"frequency_cm-1": 75, "symmetry": "B (⊥ b)", "relative_intensity": 1, "raman_active": true, "kinetic_energy": "Bi 62%, La 29%"}, {"frequency_cm-1": 94, "symmetry": "B (⊥ b)", "relative_intensity": 14, "raman_active": true, "kinetic_energy": "La 62%, O 23%"}, {"frequency_cm-1": 100, "symmetry": "B (⊥ b)", "relative_intensity": 0, "raman_active": true, "kinetic_energy": "La 69%, O 20%"}, {"frequency_cm-1": 102, "symmetry": "A (∥ b)", "relative_intensity": 0, "raman_active": true, "kinetic_energy": "La 69%, Bi 17%"}, {"frequency_cm-1": 105, "symmetry": "B (⊥ b)", "relative_intensity": 2, "raman_active": true, "kinetic_energy": "La 59%, Bi 29%"}, {"frequency_cm-1": 109, "symmetry": "A (∥ b)", "relative_intensity": 0, "raman_active": true, "kinetic_energy": "Bi 73%, La 18%"}, {"frequency_cm-1": 117, "symmetry": "A (∥ b)", "relative_intensity": 0, "raman_active": true, "kinetic_energy": "La 91%"}, {"frequency_cm-1": 121, "symmetry": "B (⊥ b)", "relative_intensity": 0, "raman_active": true, "kinetic_energy": "La 74%, Bi 23%"}, {"frequency_cm-1": 124, "symmetry": "B (⊥ b)", "relative_intensity": 2, "raman_active": true, "kinetic_energy": "La 62%, O 26%"}, {"frequency_cm-1": 127, "symmetry": "A (∥ b)", "relative_intensity": 5, "raman_active": true, "kinetic_energy": "La 52%, Bi 26%, O 22%"}, {"frequency_cm-1": 137, "symmetry": "B (⊥ b)", "relative_intensity": 15, "raman_active": true, "kinetic_energy": "La 66%, O 31%"}, {"frequency_cm-1": 143, "symmetry": "B (⊥ b)", "relative_intensity": 35, "raman_active": true, "kinetic_energy": "La 48%, O 45%"}, {"frequency_cm-1": 167, "symmetry": "B (⊥ b)", "relative_intensity": 15, "raman_active": true, "kinetic_energy": "La 60%, O 28%"}, {"frequency_cm-1": 180, "symmetry": "B (⊥ b)", "relative_intensity": 1, "raman_active": true, "kinetic_energy": "O 61%, La 34%"}, {"frequency_cm-1": 184, "symmetry": "A (∥ b)", "relative_intensity": 2, "raman_active": true, "kinetic_energy": "La 48%, O 38%"}, {"frequency_cm-1": 189, "symmetry": "A (∥ b)", "relative_intensity": 0, "raman_active": true, "kinetic_energy": "O 79%, La 18%"}, {"frequency_cm-1": 202, "symmetry": "A (∥ b)", "relative_intensity": 2, "raman_active": true, "kinetic_energy": "O 82%, La 17%", "motion": "stretches La–O"}, {"frequency_cm-1": 216, "symmetry": "B (⊥ b)", "relative_intensity": 16, "raman_active": true, "kinetic_energy": "O 48%, Bi 29%, La 23%"}, {"frequency_cm-1": 223, "symmetry": "A (∥ b)", "relative_intensity": 0, "raman_active": true, "kinetic_energy": "O 92%"}, {"frequency_cm-1": 234, "symmetry": "A (∥ b)", "relative_intensity": 0, "raman_active": true, "kinetic_energy": "O 88%", "motion": "stretches La–O"}, {"frequency_cm-1": 234, "symmetry": "B (⊥ b)", "relative_intensity": 7, "raman_active": true, "kinetic_energy": "O 64%, Bi 22%"}, {"frequency_cm-1": 239, "symmetry": "B (⊥ b)", "relative_intensity": 71, "raman_active": true, "kinetic_energy": "O 77%", "motion": "stretches La–O"}, {"frequency_cm-1": 260, "symmetry": "A (∥ b)", "relative_intensity": 34, "raman_active": true, "kinetic_energy": "O 96%"}, {"frequency_cm-1": 265, "symmetry": "B (⊥ b)", "relative_intensity": 12, "raman_active": true, "kinetic_energy": "O 71%, La 24%", "motion": "stretches La–O"}, {"frequency_cm-1": 270, "symmetry": "A (∥ b)", "relative_intensity": 6, "raman_active": true, "kinetic_energy": "O 89%", "motion": "stretches La–O"}, {"frequency_cm-1": 282, "symmetry": "B (⊥ b)", "relative_intensity": 8, "raman_active": true, "kinetic_energy": "O 96%", "motion": "stretches La–O"}, {"frequency_cm-1": 292, "symmetry": "A (∥ b)", "relative_intensity": 46, "raman_active": true, "kinetic_energy": "O 90%", "motion": "stretches La–O"}, {"frequency_cm-1": 305, "symmetry": "B (⊥ b)", "relative_intensity": 2, "raman_active": true, "kinetic_energy": "O 82%", "motion": "stretches La–O"}, {"frequency_cm-1": 326, "symmetry": "B (⊥ b)", "relative_intensity": 30, "raman_active": true, "kinetic_energy": "O 90%"}, {"frequency_cm-1": 344, "symmetry": "B (⊥ b)", "relative_intensity": 100, "raman_active": true, "kinetic_energy": "O 91%", "motion": "stretches La–O"}, {"frequency_cm-1": 353, "symmetry": "B (⊥ b)", "relative_intensity": 64, "raman_active": true, "kinetic_energy": "O 93%", "motion": "stretches La–O"}, {"frequency_cm-1": 360, "symmetry": "A (∥ b)", "relative_intensity": 13, "raman_active": true, "kinetic_energy": "O 97%"}, {"frequency_cm-1": 372, "symmetry": "B (⊥ b)", "relative_intensity": 1, "raman_active": true, "kinetic_energy": "O 95%", "motion": "stretches Bi–O and La–O"}, {"frequency_cm-1": 374, "symmetry": "A (∥ b)", "relative_intensity": 52, "raman_active": true, "kinetic_energy": "O 97%"}, {"frequency_cm-1": 417, "symmetry": "B (⊥ b)", "relative_intensity": 10, "raman_active": true, "kinetic_energy": "O 99%", "motion": "stretches La–O and Bi–O"}, {"frequency_cm-1": 430, "symmetry": "A (∥ b)", "relative_intensity": 0, "raman_active": true, "kinetic_energy": "O 100%", "motion": "stretches La–O"}, {"frequency_cm-1": 457, "symmetry": "B (⊥ b)", "relative_intensity": 14, "raman_active": true, "kinetic_energy": "O 98%", "motion": "stretches Bi–O and La–O"}, {"frequency_cm-1": 481, "symmetry": "B (⊥ b)", "relative_intensity": 15, "raman_active": true, "kinetic_energy": "O 98%", "motion": "stretches La–O"}, {"frequency_cm-1": 505, "symmetry": "A (∥ b)", "relative_intensity": 1, "raman_active": true, "kinetic_energy": "O 97%", "motion": "stretches La–O"}, {"frequency_cm-1": 508, "symmetry": "B (⊥ b)", "relative_intensity": 30, "raman_active": true, "kinetic_energy": "O 98%", "motion": "stretches La–O and Bi–O"}, {"frequency_cm-1": 521, "symmetry": "A (∥ b)", "relative_intensity": 0, "raman_active": true, "kinetic_energy": "O 96%", "motion": "stretches La–O"}, {"frequency_cm-1": 530, "symmetry": "A (∥ b)", "relative_intensity": 0, "raman_active": true, "kinetic_energy": "O 98%", "motion": "stretches La–O"}, {"frequency_cm-1": 573, "symmetry": "A (∥ b)", "relative_intensity": 0, "raman_active": true, "kinetic_energy": "O 99%", "motion": "stretches Bi–O and La–O"}, {"frequency_cm-1": 588, "symmetry": "A (∥ b)", "relative_intensity": 0, "raman_active": true, "kinetic_energy": "O 99%", "motion": "stretches Bi–O and La–O"}]}, "structure": {"cell": {"a": 5.684, "b": 17.008, "c": 5.613, "beta": 93.78}, "sites": [["La", "2a", 0, 0, 0], ["La", "2a", 0, 0.3247, 0], ["La", "2a", 0, 0.6618, 0], ["La", "2b", 0, 0.1633, 0.5], ["Bi", "2b", 0, 0.5115, 0.5], ["Bi", "2b", 0, 0.8074, 0.5], ["O", "4c", 0.1603, 0.4259, 0.7337], ["O", "4c", 0.2351, 0.7451, 0.2616], ["O", "4c", 0.2383, 0.585, 0.7373], ["O", "4c", 0.2495, 0.2531, 0.2447], ["O", "4c", 0.248, 0.5518, 0.2616]], "relaxed_in": "r²SCAN", "starting_structure": "a calculated one from the Alexandria database"}, "ground_state": {"method": "r²SCAN", "program": "dft", "energy_above_hull_meV_per_atom": 109, "magnetic_order": "none"}, "notes_on_the_results": {"notes": ["The Born charges, as means over directions and each element's atoms, are 4.24 for La, 4.09 for Bi and −2.51 for O. A line's dipole needn't follow from the mean Born charges, since their principal values run from 2.62 to 5.40 for La, from 2.13 to 5.25 for Bi and from −3.78 to −1.73 for O."]}, "run_times": {"this_property": ["r²SCAN DFPT Γ-point phonons, permittivity and Born charges with their ground state (16 atoms, 60 k-points, further k-points of its own for the field's response): 1.9 min on 16 vCPUs (Intel Xeon)."]}}